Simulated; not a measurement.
{"formula": "C12H13IN2O4", "space_group": "P2_1", "property": "refractive index and optical absorption", "method": {"name": "r²SCAN+rVV10 by independent particles, moved to HSE06's gap, without excitons, local fields, phonons or spin–orbit coupling", "program": "dft", "known_error": "In our tests on three crystals of molecules or rare-gas atoms the refractive index was 6 to 9% too high, partly because their relaxed cells are denser than the measured ones."}, "notes": ["Local fields, which are strong in a molecule or a molecular ion, would lower the index most along its bonds, and can halve the birefringence, though they hardly changed a carbonate's. If p, d or f levels of I form a band edge, spin–orbit coupling mixes them, which can brighten a weak or forbidden transition, though not one that parity forbids, and can shrink the spread between polarisations.", "The onsets rest on HSE06's gap, which is too narrow in such crystals, and leave out excitons, which lower a real edge and so take back much of that error, or reverse it. In our two tests, that gap lay 0.3 and 0.4 eV above the measured edge of absorption.", "Coordinates of k are in the reciprocal axes of the conventional cell.", "The remaining notes are on the crystal's structure and ground state.", "In a crystal of molecules, the gap in r²SCAN+rVV10 was typically 35 to 45% narrower than by G₀W₀ in our tests."], "values": {"refractive_index_at_long_wavelengths": 1.8, "electronic_permittivity": 3.26, "refractive_index_at_589_nm": 1.86, "refractive_index_at_589_nm_by_polarisation": {"at 40° from a": 1.58, "along b": 1.89, "at 44° from c": 2.08}, "birefringence_at_long_wavelengths": 0.441, "birefringence_at_589_nm": 0.499, "abbe_number": 19, "onset_of_direct_absorption_at_1_per_μm_eV": 3.93, "onset_above_band_gap_eV": 0.39, "onset_of_direct_absorption_at_10_per_μm_eV": 4.13, "direct_absorption_at_589_nm_per_μm": 0, "efficiency_of_an_ideal_solar_cell_0.5_μm_thick_by_direct_absorption_percent": 0.0}, "structure": {"cell": {"a": 4.416, "b": 17.842, "c": 8.278, "beta": 93.54}, "sites": [["C", "2a", 0.0294, 0, 0.0726], ["C", "2a", 0.0706, 0.3759, 0.472], ["C", "2a", 0.084, 0.0697, 0.1489], ["C", "2a", 0.0651, 0.6338, 0.9113], ["C", "2a", 0.1004, 0.2755, 0.6552], ["C", "2a", 0.1166, 0.7369, 0.4348], ["C", "2a", 0.1757, 0.4962, 0.0626], ["C", "2a", 0.1477, 0.8405, 0.6237], ["C", "2a", 0.2029, 0.9322, 0.1275], ["C", "2a", 0.2512, 0.7685, 0.579], ["C", "2a", 0.2685, 0.6292, 0.0449], ["C", "2a", 0.3223, 0.5601, 0.1199], ["H", "2a", 0.0181, 0.6872, 0.8534], ["H", "2a", 0.158, 0.4308, 0.444], ["H", "2a", 0.1718, 0.3243, 0.0066], ["H", "2a", 0.2114, 0.4425, 0.1219], ["H", "2a", 0.2063, 0.2544, 0.7676], ["H", "2a", 0.1845, 0.6818, 0.3961], ["H", "2a", 0.2391, 0.8672, 0.7338], ["H", "2a", 0.3589, 0.3734, 0.6767], ["H", "2a", 0.3698, 0.0239, 0.2924], ["H", "2a", 0.3845, 0.6795, 0.0887], ["H", "2a", 0.5235, 0.3223, -0.0101], ["H", "2a", 0.4537, 0.2554, 0.2223], ["H", "2a", 0.4776, 0.1793, 0.355], ["O", "2a", 0.1636, 0.8718, 0.051], ["O", "2a", 0.2818, 0.0761, 0.2782], ["O", "2a", 0.3523, 0.293, 0.0274], ["O", "2a", 0.3912, 0.9396, 0.2497], ["N", "2a", 0.192, 0.3439, 0.6088], ["N", "2a", 0.4669, 0.733, 0.6687], ["I", "2a", 0.4028, 0.0557, 0.6638]], "relaxed_in": "r²SCAN+rVV10", "starting_structure": "a measured one from the Crystallography Open Database"}, "ground_state": {"method": "r²SCAN+rVV10", "program": "dft", "energy_above_hull_meV_per_atom": 196, "magnetic_order": "none"}, "notes_on_the_results": {"notes": ["Every transition is moved up by 0.73 eV, which makes the least direct gap 3.92 eV, as in HSE06. The band gap in HSE06 is 3.53 eV, and without phonons nothing is absorbed between the two.", "The transition across r²SCAN+rVV10's least direct gap, at the zone-boundary point k = (0.5, 0, 0), is weak: its Kane energy 2|p|²/m is 0.14 eV, as a mean over polarisations. That is summed over the 2 transitions within about 0.03 eV of the lowest. The first transition at that point whose mean Kane energy is 1 eV or more lies 0.60 eV higher.", "Some polarisation reaches 1 per μm at 3.92 eV, and at 4.12 eV all of them do, a spread of 0.20 eV. The first polarisation lies along b and the last at 40° from a, 90° apart.", "Up to 11 eV, the mean ε₂, smoothed by 0.1 eV, has 5 peaks, of which the lowest in energy and the most prominent are 2.0 at 4.2 eV, 3.2 at 5.3 eV, 3.4 at 5.7 eV and 2.5 at 8.4 eV."]}, "run_times": {"this_property": ["HSE06 single point with band energies (64 atoms, 18 k-points, bands at 6 k-points): 33 s on 32 vCPUs (AMD EPYC).", "r²SCAN+rVV10 single point with independent-particle optics (64 atoms, 30 k-points, 268 bands, k·p interpolation between the k-points): 95 s on 16 vCPUs (Intel Xeon).", "r²SCAN+rVV10 single point with independent-particle optics (64 atoms, 30 k-points, 1 k-point for the optics, 90 empty bands): 90 s on 16 vCPUs (Intel Xeon).", "Together these used 67 vCPU-minutes."]}}